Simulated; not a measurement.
{"series": "Ions by the loss of Cp from HfCpFₙ, in the gas", "what_changes": "the number of F ligands, n", "about": "These values are gathered from the members' own records, and the series may have further members that aren't given here. A pair of members is compared in the methods that have both. The methods disagree on it if two put it in opposite orders, each by more than any stated margin, and it's otherwise too close to tell if one is within that margin. Signs are counted likewise. A percentage is null where the mean size is within the margin. Agreement between methods doesn't show that they're right.", "quantities": [{"quantity": "the threshold at 0 K of dissociative attachment, with the electron on what is lost, in eV", "methods_and_checks": ["A threshold is the least energy that an electron has to bring for the parts at rest, with no barrier or resonance calculated, and a negative one means that the step gives out energy. Single points in PySCF, in a triple-zeta basis with diffuse functions (quadruple zeta for CCSD(T)), on ωB97X-D3(BJ) structures, with a shared spin–orbit shift and, unless the value is vertical, zero-point energy. A member may never have been made. Each ion has the lowest form that any start reached. Other isomers weren't searched for, and may lie lower. Thresholds of attachment aren't checked against measurements."], "members": [{"member": "e⁻ + HfCp → Hf + Cp⁻", "note": "In the reference determinant of CCSD(T), HfCp is a mixture of spins (⟨S²⟩ is 0.97, against 0.75 for a pure doublet), which makes CCSD(T) and B2GP-PLYP-D3(BJ) less sure. One determinant may give only part of the spin–orbit lowering of the free Hf, so thresholds that produce it may be too high.", "ωB97M-V": 2.42, "PBE0-D3(BJ)": 2.54, "r²SCAN-D4": 2.57, "B2GP-PLYP-D3(BJ)": 2.48, "CCSD(T)": 2.56}, {"member": "e⁻ + HfCpF → HfF + Cp⁻", "note": "In ωB97M-V, HfCpF is a mixture of spins (⟨S²⟩ is 0.41, against 0.00 for a pure singlet), and no energy is corrected for that.", "ωB97M-V": 2.48, "PBE0-D3(BJ)": 2.61, "r²SCAN-D4": 2.69, "B2GP-PLYP-D3(BJ)": 2.56, "CCSD(T)": 2.41}, {"member": "e⁻ + HfCpF2 → HfF2 + Cp⁻", "ωB97M-V": 2.46, "PBE0-D3(BJ)": 2.71, "r²SCAN-D4": 2.74, "B2GP-PLYP-D3(BJ)": 2.6, "CCSD(T)": 2.38}, {"member": "e⁻ + HfCpF3 → HfF3 + Cp⁻", "ωB97M-V": 2.65, "PBE0-D3(BJ)": 2.53, "r²SCAN-D4": 2.51, "B2GP-PLYP-D3(BJ)": 2.65}], "agreement": {"margin": 0.05, "all methods": {"on_each_member's_sign": {"agree": 4, "disagree": 0}, "on_each_pair's_order": {"agree": 0, "disagree": 5, "too_close_to_tell": 1}}, "PBE0-D3(BJ) against ωB97M-V": {"on_each_member's_sign": {"agree": 4, "disagree": 0}, "on_each_pair's_order": {"agree": 1, "disagree": 2, "too_close_to_tell": 3}, "mean_difference": 0.095, "mean_absolute_difference_as_percent_of_the_mean_size": 6.2, "mean_absolute_difference_in_changes_between_members_as_percent_of_their_mean_size": 157.7}, "r²SCAN-D4 against ωB97M-V": {"on_each_member's_sign": {"agree": 4, "disagree": 0}, "on_each_pair's_order": {"agree": 1, "disagree": 3, "too_close_to_tell": 2}, "mean_difference": 0.125, "mean_absolute_difference_as_percent_of_the_mean_size": 7.8, "mean_absolute_difference_in_changes_between_members_as_percent_of_their_mean_size": 185.9}, "B2GP-PLYP-D3(BJ) against ωB97M-V": {"on_each_member's_sign": {"agree": 4, "disagree": 0}, "on_each_pair's_order": {"agree": 3, "disagree": 0, "too_close_to_tell": 3}, "mean_difference": 0.07, "mean_absolute_difference_as_percent_of_the_mean_size": 2.8, "mean_absolute_difference_in_changes_between_members_as_percent_of_their_mean_size": 62.0}, "CCSD(T) against ωB97M-V": {"on_each_member's_sign": {"agree": 3, "disagree": 0}, "on_each_pair's_order": {"agree": 0, "disagree": 1, "too_close_to_tell": 2}, "mean_difference": -0.00333, "mean_absolute_difference_as_percent_of_the_mean_size": 3.9, "mean_absolute_difference_in_changes_between_members_as_percent_of_their_mean_size": null}}}, {"quantity": "the threshold at 0 K of dissociative ionisation, in eV", "methods_and_checks": ["A threshold is the least energy that an electron has to bring for the parts at rest, with no barrier or resonance calculated, and a negative one means that the step gives out energy. Single points in PySCF, in a triple-zeta basis with diffuse functions (quadruple zeta for CCSD(T)), on ωB97X-D3(BJ) structures, with a shared spin–orbit shift and, unless the value is vertical, zero-point energy. A member may never have been made. Each ion has the lowest form that any start reached. Other isomers weren't searched for, and may lie lower. The check that follows covers only the members that are marked as within it. On 16 measured thresholds of dissociative ionisation (of halomethanes, three hydrides and three carbonyls), ωB97M-V is off by a mean of 0.25 eV (2.1%), which passes the limit of 3% that was set beforehand, as do its trends."], "members": [{"member": "e⁻ + HfCp → Hf⁺ + Cp + 2 e⁻", "note": "In the reference determinant of CCSD(T), HfCp is a mixture of spins (⟨S²⟩ is 0.97, against 0.75 for a pure doublet), which makes CCSD(T) and B2GP-PLYP-D3(BJ) less sure. In ωB97M-V, Hf⁺ is a mixture of spins (⟨S²⟩ is 0.91, against 0.75 for a pure doublet), and no energy is corrected for that. Its own record has more doubts.", "ωB97M-V": 10.66, "PBE0-D3(BJ)": 10.84, "r²SCAN-D4": 10.8, "B2GP-PLYP-D3(BJ)": 10.81, "CCSD(T)": 10.8}, {"member": "e⁻ + HfCpF → HfF⁺ + Cp + 2 e⁻", "note": "In ωB97M-V, HfCpF is a mixture of spins (⟨S²⟩ is 0.41, against 0.00 for a pure singlet), and no energy is corrected for that. In ωB97M-V, HfF⁺ is a mixture of spins (⟨S²⟩ is 0.38, against 0.00 for a pure singlet), and no energy is corrected for that.", "ωB97M-V": 11.41, "PBE0-D3(BJ)": 11.46, "r²SCAN-D4": 11.4, "B2GP-PLYP-D3(BJ)": 11.55, "CCSD(T)": 11.44}, {"member": "e⁻ + HfCpF2 → HfF2⁺ + Cp + 2 e⁻", "ωB97M-V": 12.03, "PBE0-D3(BJ)": 11.96, "r²SCAN-D4": 11.91, "B2GP-PLYP-D3(BJ)": 12.12, "CCSD(T)": 12.05}, {"member": "e⁻ + HfCpF3 → HfF3⁺ + Cp + 2 e⁻", "ωB97M-V": 12.43, "PBE0-D3(BJ)": 12.31, "r²SCAN-D4": 12.24, "B2GP-PLYP-D3(BJ)": 12.54}], "agreement": {"margin": 0.05, "all methods": {"on_each_member's_sign": {"agree": 4, "disagree": 0}, "on_each_pair's_order": {"agree": 6, "disagree": 0}}, "PBE0-D3(BJ) against ωB97M-V": {"on_each_member's_sign": {"agree": 4, "disagree": 0}, "on_each_pair's_order": {"agree": 6, "disagree": 0}, "mean_difference": 0.01, "mean_absolute_difference_as_percent_of_the_mean_size": 0.9, "mean_absolute_difference_in_changes_between_members_as_percent_of_their_mean_size": 17.2}, "r²SCAN-D4 against ωB97M-V": {"on_each_member's_sign": {"agree": 4, "disagree": 0}, "on_each_pair's_order": {"agree": 6, "disagree": 0}, "mean_difference": -0.045, "mean_absolute_difference_as_percent_of_the_mean_size": 1.0, "mean_absolute_difference_in_changes_between_members_as_percent_of_their_mean_size": 18.5}, "B2GP-PLYP-D3(BJ) against ωB97M-V": {"on_each_member's_sign": {"agree": 4, "disagree": 0}, "on_each_pair's_order": {"agree": 6, "disagree": 0}, "mean_difference": 0.123, "mean_absolute_difference_as_percent_of_the_mean_size": 1.1, "mean_absolute_difference_in_changes_between_members_as_percent_of_their_mean_size": 3.5}, "CCSD(T) against ωB97M-V": {"on_each_member's_sign": {"agree": 3, "disagree": 0}, "on_each_pair's_order": {"agree": 3, "disagree": 0}, "mean_difference": 0.0633, "mean_absolute_difference_as_percent_of_the_mean_size": 0.6, "mean_absolute_difference_in_changes_between_members_as_percent_of_their_mean_size": 8.8}}}, {"quantity": "the threshold at 0 K of dissociative attachment, with the electron on what remains, in eV", "methods_and_checks": ["A threshold is the least energy that an electron has to bring for the parts at rest, with no barrier or resonance calculated, and a negative one means that the step gives out energy. Single points in PySCF, in a triple-zeta basis with diffuse functions (quadruple zeta for CCSD(T)), on ωB97X-D3(BJ) structures, with a shared spin–orbit shift and, unless the value is vertical, zero-point energy. A member may never have been made. Each ion has the lowest form that any start reached. Other isomers weren't searched for, and may lie lower. Thresholds of attachment aren't checked against measurements."], "members": [{"member": "e⁻ + HfCpF → HfF⁻ + Cp", "note": "In ωB97M-V, HfCpF is a mixture of spins (⟨S²⟩ is 0.41, against 0.00 for a pure singlet), and no energy is corrected for that.", "ωB97M-V": 4.28, "PBE0-D3(BJ)": 4.13, "r²SCAN-D4": 4.09, "B2GP-PLYP-D3(BJ)": 4.36, "CCSD(T)": 4.11}, {"member": "e⁻ + HfCpF2 → HfF2⁻ + Cp", "ωB97M-V": 3.45, "PBE0-D3(BJ)": 3.53, "r²SCAN-D4": 3.57, "B2GP-PLYP-D3(BJ)": 3.61, "CCSD(T)": 3.42}, {"member": "e⁻ + HfCpF3 → HfF3⁻ + Cp", "ωB97M-V": 3.19, "PBE0-D3(BJ)": 3.13, "r²SCAN-D4": 3.18, "B2GP-PLYP-D3(BJ)": 3.25}], "agreement": {"margin": 0.05, "all methods": {"on_each_member's_sign": {"agree": 3, "disagree": 0}, "on_each_pair's_order": {"agree": 3, "disagree": 0}}, "PBE0-D3(BJ) against ωB97M-V": {"on_each_member's_sign": {"agree": 3, "disagree": 0}, "on_each_pair's_order": {"agree": 3, "disagree": 0}, "mean_difference": -0.0433, "mean_absolute_difference_as_percent_of_the_mean_size": 2.7, "mean_absolute_difference_in_changes_between_members_as_percent_of_their_mean_size": 21.1}, "r²SCAN-D4 against ωB97M-V": {"on_each_member's_sign": {"agree": 3, "disagree": 0}, "on_each_pair's_order": {"agree": 3, "disagree": 0}, "mean_difference": -0.0267, "mean_absolute_difference_as_percent_of_the_mean_size": 2.9, "mean_absolute_difference_in_changes_between_members_as_percent_of_their_mean_size": 28.4}, "B2GP-PLYP-D3(BJ) against ωB97M-V": {"on_each_member's_sign": {"agree": 3, "disagree": 0}, "on_each_pair's_order": {"agree": 3, "disagree": 0}, "mean_difference": 0.1, "mean_absolute_difference_as_percent_of_the_mean_size": 2.7, "mean_absolute_difference_in_changes_between_members_as_percent_of_their_mean_size": 9.2}, "CCSD(T) against ωB97M-V": {"on_each_member's_sign": {"agree": 2, "disagree": 0}, "on_each_pair's_order": {"agree": 1, "disagree": 0}, "mean_difference": -0.1, "mean_absolute_difference_as_percent_of_the_mean_size": 2.6, "mean_absolute_difference_in_changes_between_members_as_percent_of_their_mean_size": 16.9}}}]}